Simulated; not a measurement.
{"formula": "Ru5Pt", "space_group": "P-62m", "property": "surface energy and work function", "of": {"face": "(1 0 -1 1)", "terminations": ["Ru, with Ru at 0.49 Å, Ru at 1.01 Å and Pt at 1.48 Å beneath it as cut", "Ru, with Ru at 0.51 Å and Pt at 0.99 Å beneath it as cut"]}, "method": {"name": "r²SCAN on a slab", "program": "dft", "known_error": "In our r²SCAN tests, work functions were 0.2 eV too low on average and up to 0.7 (37 faces of 16 crystals), and five elements' mean surface energies within 21% of measurement; compounds' are untested."}, "notes": ["The surface stress is rough: in our test on one face of a metal, it went from 0.8 to 1.9 N/m with the mesh and the thickness.", "The cut breaks 43.0 Ru–Ru (2.65 to 2.77 Å) and 17.9 Ru–Pt (2.68 to 2.72 Å) bonds per nm², for the two new faces together.", "The slab's two sides differ, so its energy and stress are their means, and any pair of numbers is in the order of the terminations.", "The slab is bare and stoichiometric. A learned potential (PET-OMat) chose its cut and starting positions, from which r²SCAN relaxed it, with its middle held. A reconstruction may have been missed, and no other thickness was tried.", "The values leave out spin–orbit coupling."], "values": {"mean_surface_energy_J_per_m2": 3.24, "work_function_eV": [4.39, 4.54], "mean_tensile_surface_stress_averaged_over_directions_N_per_m": 3.6, "outer_atoms_move_out_from_slab_middle_A": [{"Ru": -0.18}, {"Ru": -0.21}]}, "structure": {"cell": {"a": 4.705, "c": 4.307}, "sites": [["Ru", "2c", "1/3", "2/3", 0], ["Ru", "3g", 0.3401, 0, 0.5], ["Pt", "1a", 0, 0, 0]], "relaxed_in": "r²SCAN", "starting_structure": "a calculated one from the Alexandria database", "slab": {"atoms": 30, "thickness_A": 14.8, "surface_cell": {"a": 4.71, "b": 6.38, "gamma": 68.4}}}, "ground_state": {"method": "r²SCAN", "program": "dft", "energy_above_hull_meV_per_atom": 19, "magnetic_order": "none"}, "notes_on_the_results": {"notes": ["Another cut of this face gives 3.23 J/m², as the mean of its two sides.", "Another cut of this face gives 3.23 J/m²."]}, "run_times": {"this_property": ["The learned potential PET-OMat, first guess at the structure, which DFT may not use (6 atoms): 9 s on 4 vCPUs (AMD EPYC).", "The learned potential PET-OMat, screening and relaxations of candidate slabs, 3 runs (at most 112 atoms): from 32 s (1 face) to 1.9 min (13 faces) on 16 vCPUs, summing to 3.0 min.", "r²SCAN relaxation in a fixed cell, 6 runs (cell with vacuum): from 19 s (24 atoms, 64 k-points, 4 steps) to 5.2 min (60 atoms, 32 k-points, 5 steps) on 16 vCPUs, summing to 10 min.", "r²SCAN single point, 8 runs: from 13 s (24 atoms, 144 k-points, cell with vacuum) to 83 s (60 atoms, 60 k-points, cell with vacuum) on 16 vCPUs, summing to 7.7 min.", "r²SCAN single point, 3 runs (6 atoms): from 40 s (2,304 k-points) to 4.3 min (2,376 k-points) on 4 vCPUs (Intel Xeon), summing to 7.5 min.", "Together these used 6.1 vCPU-hours.", "These runs were for 6 cuts of its faces together."]}}